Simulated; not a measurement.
{"series": "CFCCHC(CF2)O*, on the clean faces of conductors", "what_changes": "the face", "about": "These values are gathered from the members' own records, and the series may have further members that aren't given here. A pair of members is compared in the methods that have both. The methods disagree on it if two put it in opposite orders, each by more than any stated margin, and it's otherwise too close to tell if one is within that margin. Signs are counted likewise. A percentage is null where the mean size is within the margin. Agreement between methods doesn't show that they're right.", "quantities": [{"quantity": "the energy of H2O(g) + 5 CH4(g) + 3 HF(g) → CFCCHC(CF2)O* + 12 H2(g), in eV", "methods_and_checks": ["Plane-wave PAW DFT. rev-vdW-DF2 made the structures and vibrations, from starts that learned potentials proposed, and r²SCAN+rVV10, optB88-vdW and RPBE are single points on those structures. optB88-vdW is close kin to rev-vdW-DF2, so their agreement shows little, and RPBE has no dispersion, so it binds large fragments too weakly. A star marks what is adsorbed. Each fragment is alone in its cell on a clean face, where a film that grows is crowded and rough. Energies are electronic, with no zero-point energy unless they say so. Against 9 binding energies of H, O and small molecules on Ru, Rh and Ir, derived from measurements, the mean absolute error was 0.33 eV (29% of the mean size) in rev-vdW-DF2, 0.49 (43%) in r²SCAN+rVV10, 0.33 (29%) in optB88-vdW and 0.29 (25%) in RPBE. In rev-vdW-DF2, all of them were too strong. RPBE's error is mostly that of NH₃ and two alkanes, which it binds too weakly or not at all. In rev-vdW-DF2, 7 differences between them of over 0.2 eV (0.61 on average) were 25% off, and 100% had the right sign. So rev-vdW-DF2 missed our pass mark (0.2 eV and 25%, with differences under 50% off and 85% right in sign). Trends between faces are barely tested. No measured case had a halogen, a precursor or a large ligand, or was on Mo or a compound."], "members": [{"member": "θ-CuAl₂(001)", "rev-vdW-DF2": 7.16, "r²SCAN+rVV10": 8.06, "optB88-vdW": 6.75, "RPBE": 9.32}, {"member": "θ-CuAl₂(101)", "note": "It moves an atom of the slab by 0.89 Å, so it doesn't simply lie on the face as that was cut.", "rev-vdW-DF2": 8.39, "r²SCAN+rVV10": 9.16, "optB88-vdW": 8.02, "RPBE": 10.99}], "agreement": {"margin": 0.05, "all methods but RPBE": {"on_each_member's_sign": {"agree": 2, "disagree": 0}, "on_each_pair's_order": {"agree": 1, "disagree": 0}}, "all methods": {"on_each_member's_sign": {"agree": 2, "disagree": 0}, "on_each_pair's_order": {"agree": 1, "disagree": 0}}, "r²SCAN+rVV10 against rev-vdW-DF2": {"on_each_member's_sign": {"agree": 2, "disagree": 0}, "on_each_pair's_order": {"agree": 1, "disagree": 0}, "mean_difference": 0.835, "mean_absolute_difference_as_percent_of_the_mean_size": 10.7, "mean_absolute_difference_in_changes_between_members_as_percent_of_their_mean_size": 10.6}, "optB88-vdW against rev-vdW-DF2": {"on_each_member's_sign": {"agree": 2, "disagree": 0}, "on_each_pair's_order": {"agree": 1, "disagree": 0}, "mean_difference": -0.39, "mean_absolute_difference_as_percent_of_the_mean_size": 5.0, "mean_absolute_difference_in_changes_between_members_as_percent_of_their_mean_size": 3.3}, "RPBE against rev-vdW-DF2": {"on_each_member's_sign": {"agree": 2, "disagree": 0}, "on_each_pair's_order": {"agree": 1, "disagree": 0}, "mean_difference": 2.38, "mean_absolute_difference_as_percent_of_the_mean_size": 30.6, "mean_absolute_difference_in_changes_between_members_as_percent_of_their_mean_size": 35.8}}}]}